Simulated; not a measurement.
{"formula": "MgCoSn", "space_group": "P4/nmm", "property": "electric field gradients and quadrupole couplings", "method": {"name": "r²SCAN", "program": "dft", "known_error": "In our tests on 74 crystals, none a known magnet or with a U, 83 quadrupole couplings lay typically 10% from the measured ones, but small ones can be far off, and in four salts with nearly degenerate d orbitals Fe's Mössbauer splittings were mostly 1.6 to 3 times too large."}, "notes": ["The gradients are for atoms at rest. Vzz is the tensor's principal value of largest size. A coupling is the size of eQVzz/h, for the isotope's tabulated quadrupole moment Q (Stone, IAEA, INDC(NDS)-0833, 2021).", "Spin–orbit coupling is left out, which can move the gradients at and beside Sn. In our tests it moved some heavy elements' by next to nothing, and Bi's in Bi₂Se₃ by over half.", "The gradients are those of the magnetic state, whose order, uneven filling of the orbitals or slight distortion can give a site a gradient or an asymmetry that the structure's symmetry forbids. Where it makes a site's atoms differ, the largest is given. An NQR line leaves out the hyperfine field of that order, which would split it.", "The remaining notes are on the crystal's structure and ground state.", "r²SCAN puts the magnetic metals Cr, Fe and Co too low in energy beside many of their compounds, so one that has been made can seem unstable, most of all where that element is among its competing phases. r²SCAN puts grey tin, the reference for Sn, about 0.1 eV per atom too far below white tin, the metal (against the real difference in Mehl et al., arXiv:2010.07168). So a metal's formation energy can be about 0.1 eV too high for each Sn atom, as our fit to measured intermetallics also finds, with a wide scatter. That changes its energy above the hull only where elemental Sn is a competing phase.", "r²SCAN can give a metal moments that are too large, or that the real one lacks, and can choose the wrong order."], "caution": "Some of these results are doubtful; see the notes after them.", "structure": {"origin_choice": 2, "cell": {"a": 4.237, "c": 6.196}, "sites": [["Mg", "2c", 0.25, 0.25, 0.2798], ["Co", "2a", 0.75, 0.25, 0], ["Sn", "2c", 0.25, 0.25, 0.7608]], "relaxed_in": "r²SCAN", "starting_structure": "a calculated one from the Alexandria database"}, "values": {"sites": {"Mg": {"Vzz_1e21_V_per_m2": -0.15, "asymmetry": 0.08, "isotope": "25Mg", "quadrupole_coupling_size_MHz": 0.723, "highest_NQR_line_MHz": 0.217}, "Co": {"Vzz_1e21_V_per_m2": 2.24, "asymmetry": 0.23, "Vzz_axis": "at right angles to c", "isotope": "59Co", "quadrupole_coupling_size_MHz": 22.8, "highest_NQR_line_MHz": 4.85}, "Sn": {"Vzz_1e21_V_per_m2": 0.83, "asymmetry": 0.18}}}, "ground_state": {"method": "r²SCAN", "program": "dft", "energy_above_hull_meV_per_atom": 85, "magnetic_order": "antiferromagnetic"}, "notes_on_the_results": {"notes": ["By Löwdin's projections, Co's d orbitals hold 8.06 electrons, and dxy + dx²−y² − (dxz + dyz)/2 − dz² is +0.17, with z along the axis of Vzz. These counts move charge from anions to cations, so they compare only between sites with like neighbours, and to about 0.03 electron. A positive imbalance makes Vzz more positive, but uneven p orbitals, which aren't counted, often outweigh it.", "At Mg and Sn, a coarser mesh of k-points may change the gradient by up to a quarter, or by 0.04 × 10²¹ V/m² where it is small.", "The remaining notes are on the crystal's structure and ground state.", "In its magnetic order, a distortion strains the crystal by up to 1.0%, which is averaged out in the structure that is given."]}, "run_times": {"this_property": ["r²SCAN single point with electric field gradients, 2 runs (12 atoms, spin-polarised): 53 s (432 k-points) and 69 s (864 k-points) on 16 vCPUs (AMD EPYC).", "r²SCAN single point (12 atoms, 400 k-points, spin-polarised): 49 s on 16 vCPUs (AMD EPYC).", "Together these used 46 vCPU-minutes."]}}